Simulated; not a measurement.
{"formula": "KLiTlF5", "space_group": "C2/c", "property": "refractive index and optical absorption", "method": {"name": "r²SCAN by independent particles, moved to HSE06's gap, without excitons, local fields, phonons or spin–orbit coupling", "program": "dft", "known_error": "In our tests on 54 crystals with direct gaps over 1.2 eV, it missed the refractive index measured below the gap by 3% on average, while Abbe numbers were about a quarter too high, and absorption near the edge was often only half the measured."}, "notes": ["If p, d or f levels of Tl form a band edge, spin–orbit coupling mixes them, which can brighten a weak or forbidden transition, though not one that parity forbids, and can shrink the spread between polarisations.", "The onsets rest on HSE06's gap, which is too narrow in such halides, and leave out excitons, which lower a real edge and so take back part of that error. In our tests on five, that gap lay from 1.5 eV under the measured edge of absorption to 0.3 above it.", "The remaining notes are on the crystal's structure and ground state.", "The gap of a halide in r²SCAN is typically 25 to 35% too narrow, by our tests."], "structure": {"cell": {"a": 7.184, "b": 9.841, "c": 8.089, "beta": 113.48}, "sites": [["K", "4e", 0, 0.3445, 0.25], ["Li", "4e", 0, 0.6899, 0.25], ["Tl", "4a", 0, 0, 0], ["F", "4e", 0, 0.085, 0.25], ["F", "8f", 0.1016, 0.1982, 0.6165], ["F", "8f", 0.1904, 0.4325, 0.9113]], "relaxed_in": "r²SCAN", "starting_structure": "a calculated one from the Alexandria database"}, "values": {"refractive_index_at_long_wavelengths": 1.46, "electronic_permittivity": 2.14, "refractive_index_at_589_nm": 1.48, "refractive_index_at_589_nm_by_polarisation": {"at 7° from c": 1.46, "along b": 1.48, "nearly perpendicular to the bc plane": 1.48}, "birefringence_at_long_wavelengths": 0.022, "birefringence_at_589_nm": 0.024, "abbe_number": 49, "onset_of_direct_absorption_at_1_per_μm_eV": 5.85, "onset_above_band_gap_eV": 0.61, "onset_of_direct_absorption_at_10_per_μm_eV": 6.16, "direct_absorption_at_589_nm_per_μm": 0, "efficiency_of_an_ideal_solar_cell_0.5_μm_thick_by_direct_absorption_percent": 0.0}, "ground_state": {"method": "r²SCAN", "program": "dft", "energy_above_hull_meV_per_atom": 37, "magnetic_order": "none"}, "notes_on_the_results": {"notes": ["Every transition is moved up by 1.26 eV, which makes the least direct gap 5.24 eV, as in HSE06. That is also its band gap.", "The transition across r²SCAN's least direct gap, at Γ, is forbidden or nearly so: its Kane energy 2|p|²/m is under 0.01 eV. The first transition at that point whose mean Kane energy is 1 eV or more lies 0.71 eV higher.", "Direct absorption that is under 1 per μm, but can still matter in a thick piece, begins at the least direct gap of 5.24 eV.", "Some polarisation reaches 1 per μm at 5.81 eV, and at 5.92 eV all of them do, a spread of 0.12 eV. The first polarisation lies at 46° from a and the last along b, 90° apart.", "Up to 12 eV, the mean ε₂, smoothed by 0.1 eV, has peaks of 1.4 at 7.1 eV and 1.5 at 8.3 eV."]}, "run_times": {"this_property": ["HSE06 single point with band energies (16 atoms, 3×3×3 k-mesh, bands at 6 k-points): 27 s on 16 vCPUs (Intel Xeon).", "r²SCAN single point with independent-particle optics (16 atoms, 63 k-points, 114 bands, k·p interpolation between the k-points): 71 s on 4 vCPUs (Intel Xeon).", "r²SCAN single point with independent-particle optics (16 atoms, 63 k-points, 1 k-point for the optics, 30 empty bands): 24 s on 4 vCPUs (Intel Xeon).", "Together these used 14 vCPU-minutes."]}}